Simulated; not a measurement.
{"formula": "Gd3Sc5O12", "space_group": "Ia-3d", "property": "Mössbauer parameters", "of": {"nucleus": "155Gd"}, "method": {"name": "r²SCAN", "program": "dft", "known_error": "In our tests its isomer shifts missed 17 measured ones by 0.02 mm/s on average, of a range of 0.7."}, "notes": ["The parameters are for atoms at rest. Velocities are for the γ ray of 86.5 keV. The coupling is eQVzz, for the ground level's tabulated quadrupole moment Q of +1270 mb (Stone, IAEA, INDC(NDS)-0833, 2021).", "The isomer shift is against a source in SmPd₃, from the density at the nucleus by a straight line that is fitted to the measured shifts of 17 sites. Thirteen of those sites are in closely related silicides, and none is in an oxide. In our tests on three metals, Vzz was 0.4 to 1.6 times the measured one.", "Spin–orbit coupling is left out, which can move the gradients at and beside Gd. In our tests it moved some heavy elements' by next to nothing, and Bi's in Bi₂Se₃ by over half.", "The gradients are those of the magnetic state, whose order, uneven filling of the orbitals or slight distortion can give a site a gradient or an asymmetry that the structure's symmetry forbids.", "The remaining notes are on the crystal's structure and ground state.", "The gap in r²SCAN is typically 20 to 30% too narrow, by our tests.", "r²SCAN can choose the wrong magnetic order, or give one to a crystal that really has none."], "caution": "The crystal's structure or ground state is in some doubt; see the notes after the results.", "structure": {"cell": {"a": 12.865}, "sites": [["Gd", "24c", 0.125, 0, 0.25], ["Sc", "16a", 0, 0, 0], ["Sc", "24d", 0.375, 0, 0.25], ["O", "96h", 0.0248, 0.059, 0.6516]], "relaxed_in": "r²SCAN", "starting_structure": "a calculated one from the Alexandria database"}, "values": {"sites": {"Gd": {"isomer_shift_mm_per_s": 0.6, "quadrupole_coupling_mm_per_s": 3.65, "Vzz_1e21_V_per_m2": 8.3, "asymmetry": 0.07, "Vzz_axis": "along ⟨110⟩"}}}, "ground_state": {"method": "r²SCAN", "program": "dft", "energy_above_hull_meV_per_atom": 91, "magnetic_order": "antiferromagnetic", "kind_of_order_is_decided_in_this_method": false}, "notes_on_the_results": {"notes": ["No hyperfine field is given, since in our tests at Eu and Gd its contact part was 3 to 8 times the whole measured field.", "The remaining notes are on the crystal's structure and ground state.", "The magnetic order is undecided, since the lowest states are too close to rank with confidence.", "The gap depends on the order: in r²SCAN and on the same k-points, another state, with a net moment of 7.0 μB per formula unit, has a gap that is 0.07 eV narrower."]}, "run_times": {"this_property": ["r²SCAN single point with electric field gradients (80 atoms, 32 k-points, spin-polarised): 4.5 min on 16 vCPUs (Intel Xeon)."]}}